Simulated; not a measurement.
{"formula": "MgTi", "space_group": "P4/nmm", "property": "plasma frequency and Fermi velocity", "method": {"name": "r²SCAN", "program": "The DFT code and BoltzTraP2 26.3.1", "known_error": "In our tests on 28 metals, its plasma frequencies missed the measured ones by 13% in the median and were mostly too high, most of all in the magnets Fe and FeSn, at 1.7 and 2.6 times the measured."}, "notes": ["BoltzTraP2 interpolated the bands from 612 irreducible k-points. The sums over the Fermi surface are at 300 K, without spin–orbit coupling. The plasma frequency is Drude's, unscreened. All electrons are taken to have one mean free path λ, which isn't calculated. Correlations that make electrons heavier are left out."], "structure": {"origin_choice": 2, "cell": {"a": 2.884, "c": 9.348}, "sites": [["Mg", "2c", 0.25, 0.25, 0.1342], ["Ti", "2c", 0.25, 0.25, 0.6037]], "relaxed_in": "r²SCAN", "starting_structure": "a calculated one from the Alexandria database"}, "values": {"plasma_frequency_eV": 3.59, "rms_fermi_velocity_1e5_m_per_s": 4.44, "resistivity_times_mean_free_path_1e-16_ohm_m2": 20.5, "lowest_plasma_frequency_eV": 2.58, "highest_plasma_frequency_eV": 4.01, "resistivity_times_mean_free_path_along_best_axis_1e-16_ohm_m2": 16.0, "resistivity_times_mean_free_path_along_worst_axis_1e-16_ohm_m2": 46.5}, "ground_state": {"method": "r²SCAN", "program": "dft", "energy_above_hull_meV_per_atom": 28, "magnetic_order": "none"}, "notes_on_the_results": {"notes": ["The plasma frequency is 4.01 eV in the ab plane and 2.58 along c, with a root mean square of 3.59. On their own k-mesh, these sums have 0.49 states per eV and atom at the Fermi level.", "The resistivity times λ is 16.0 × 10⁻¹⁶ Ω m² in the ab plane and 46.5 along c, with a harmonic mean of 20.5."]}, "run_times": {"this_property": ["r²SCAN single point with band energies, 5 runs (4 atoms, 588 k-points): from 9 s (bands at 243 k-points) to 22 s (bands at 612 k-points) on 4 vCPUs (Intel Xeon), summing to 65 s.", "BoltzTraP2, band interpolation and Boltzmann transport, 3 runs (4 atoms, 4 bands): from 6 s (110 irreducible k-points) to 7 s (612 irreducible k-points) on 4 vCPUs (AMD EPYC), summing to 19 s.", "Together these used 5.6 vCPU-minutes."]}}